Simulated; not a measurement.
{"formula": "CaSnS2", "space_group": "P2_1/m", "property": "band gap", "method": {"name": "HSE06, without phonons or spin–orbit coupling, but for the values that name the coupling", "program": "dft"}, "notes": ["The change that spin–orbit coupling makes to the gap is from HSE06 made self-consistent with it.", "Coordinates of k are in the reciprocal axes of the conventional cell."], "structure": {"cell": {"a": 4.143, "b": 4.018, "c": 11.428, "beta": 95.87}, "sites": [["Ca", "2e", 0.2125, 0.25, 0.3777], ["Sn", "2e", 0.3073, 0.25, 0.8788], ["S", "2e", 0.1053, 0.25, 0.1388], ["S", "2e", 0.2886, 0.25, 0.6279]], "relaxed_in": "r²SCAN+rVV10", "starting_structure": "a calculated one from the Open Quantum Materials Database"}, "values": {"band_gap_eV": 0.84, "gap_type": "indirect, but nearly direct", "valence_top_at": "zone-boundary point k = (0.5, 0, −0.5)", "conduction_bottom_at": "zone-boundary point k = (0.5, 0, 0)", "least_direct_gap_eV": 0.85, "least_direct_gap_at": "zone-boundary point k = (0.5, 0, 0)", "band_gap_with_spin_orbit_eV": 0.81, "least_direct_gap_with_spin_orbit_eV": 0.82}, "ground_state": {"method": "r²SCAN+rVV10", "program": "dft", "energy_above_hull_meV_per_atom": 51, "band_gap_eV": 0.62, "band_gap_with_spin_orbit_eV": 0.59, "magnetic_order": "none"}, "notes_on_the_results": {"notes": ["At their nearest, the two edges' k-points lie 0.28 Å⁻¹ apart.", "The remaining notes are on the crystal's structure and ground state.", "Another structure of this formula, one built by analogy with a form of BaSnS₂, in space group P2_1/c, lies 9 meV per atom below the crystal."], "on_the_method": {"known_error": "In our tests on 27 semiconductors to which it gave under 1 eV, HSE06 missed the measured gap by 0.2 eV on average."}}, "run_times": {"this_property": ["HSE06 single point with band energies, 2 runs (8 atoms): 9 s (18 k-points, bands at 2 k-points) and 27 s (105 k-points, bands at 4 k-points) on 16 vCPUs (AMD EPYC).", "HSE06+SOC single point with band energies (8 atoms, 18 k-points, bands at 2 k-points): 41 s on 16 vCPUs (AMD EPYC).", "Together these used 21 vCPU-minutes."]}}